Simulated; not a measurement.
{"formula": "ScZr2ZnO", "space_group": "P4/mmm", "property": "orbital make-up of the electronic states", "method": {"name": "r²SCAN, with Löwdin's projections of the states", "program": "our DFT code", "known_error": "In our tests on 61 crystals, our DFT code and VASP agreed within 0.05 eV on a centre and 1 point on a share nine times in ten, but another choice of orbitals often changes a share by 10 to 60% of itself, and typically moves a centre by 0.1 eV, or by 0.3 for an early metal's d and 0.7 for a metal's p."}, "notes": ["Our DFT code projects the states on free atoms' orbitals, made orthogonal by Löwdin's method, and our own script averages over energy, so counts and shares are approximate.", "A shell's centre is the mean energy of the middle 80% of its filled states, over all its element's atoms, and its marks are the means around their 10% and 90% points. Its count includes its share of the bonds, so a formally empty shell has one too.", "What a shell has below the lowest energy that is counted, as in the 2s bands of N, O and F, is left out, so its count can be short.", "In our tests against measurement (in arXiv:1505.05245 and arXiv:2007.11150), r²SCAN put the d states of Zn and Cd 1.6 to 3.2 eV too high.", "Energies are from the Fermi level, and states are counted down to −12 eV, or −17 for Zn 3d. A shell may have gaps between its marks, so its centre is a mean and needn't be a level. Weight in a distant band can pull a mark far out, and the centre too.", "Densities of states are of both spins, and are converged to about 5%, except beside narrow peaks and in dips. Those at the Fermi level are averaged over about 0.1 eV, so beside a steep edge they take in its tail.", "The rest of the states lies in shells that aren't named, such as most elements' outer s, or in no orbital, as between the atoms. Most metals' empty p shells aren't projected on, so their neighbours' counts and shares take in part of that weight.", "The d shell of Sc is wide enough to take in part of the neighbours' states, so its weight in the filled states and at the Fermi level can be too high."], "values": {"filled_shells": {"Sc 3d": {"electrons_per_atom": 1.9, "centre_eV": -2.05, "lower_mark_eV": -7.0, "upper_mark_eV": -0.3}, "Zr 4d": {"electrons_per_atom": 3.2, "centre_eV": -1.95, "lower_mark_eV": -6.6, "upper_mark_eV": -0.3}, "Zn 3d": {"electrons_per_atom": 9.9, "centre_eV": -7.08, "lower_mark_eV": -7.1, "upper_mark_eV": -7.0}, "O 2p": {"electrons_per_atom": 4.8, "centre_eV": -7.57, "lower_mark_eV": -8.5, "upper_mark_eV": -6.7}}, "states_at_the_fermi_level_per_eV_per_atom": 0.59, "mean_states_per_eV_per_atom_in_ranges_from_the_fermi_level": {"−1.5 to 0 eV": 0.59, "−0.3 to 0 eV": 0.58, "0 to 0.3 eV": 0.68, "0 to 1.5 eV": 0.86}, "shares_at_the_fermi_level_percent": {"Zr 4d": 69, "Sc 3d": 19, "O 2p": 3, "Zn 3d": 1, "the rest": 9}, "states_at_the_fermi_level_per_eV_per_atom_of_its_element": {"Sc 3d": 0.57, "Zr 4d": 1.0, "Zn 3d": 0.022, "O 2p": 0.079}}, "structure": {"cell": {"a": 4.441, "c": 4.278}, "sites": [["Sc", "1a", 0, 0, 0], ["Zr", "2e", 0, 0.5, 0.5], ["Zn", "1c", 0.5, 0.5, 0], ["O", "1b", 0, 0, 0.5]], "relaxed_in": "r²SCAN", "starting_structure": "a calculated one from the Alexandria database"}, "ground_state": {"method": "r²SCAN", "program": "our DFT code", "energy_above_hull_meV_per_atom": 135, "magnetic_order": "none"}, "notes_on_the_results": {"notes": ["Within 1.5 eV of the Fermi level the density of states, per eV and atom and averaged over about 0.1 eV, is highest (1.12) at +0.40 eV. Within 1.5 eV of the Fermi level it is lowest (0.40) at −0.65 eV."]}, "run_times": {"this_property": ["Our DFT code, r²SCAN single point with density of states (5 atoms, 8×8×8 k-mesh, 15×15×15 k-mesh for the density of states): 28 s on 4 vCPUs (AMD EPYC)."]}}